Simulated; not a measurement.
{"formula": "Zn2P2S6", "space_group": "C2/m", "property": "relaxed structure and ground state", "method": {"name": "SCAN", "program": "VASP 6.6.1", "in_general": "The crystal is relaxed with density functional theory in VASP, a plane-wave PAW code, using SCAN, a meta-GGA functional, with spin. DFT starts from a learned potential's guess (PET-MAD or PET-OMat) where that lies near the starting structure, and from the starting structure too where the guess goes far. A few collinear magnetic orders are tried wherever a moment survives, and the relaxation keeps the starting symmetry unless such an order lowers it. All this is at 0 K, for perfectly ordered crystals, without zero-point energy, spin–orbit coupling, a Hubbard U or long-range dispersion forces. VASP gives the energies, forces and stresses, and our own optimiser moves the atoms and the cell, with the stress corrected for the finite cutoff."}, "notes": ["Its formula, as written here, counts as 2 formula units."], "values": {"volume_Å3_per_atom": 20.43, "density_g_per_cm3": 3.13, "formation_energy_eV_per_atom": -0.511, "band_gap_eV": 2.51, "least_direct_gap_eV": 2.89, "magnetic_order": "none"}, "structure": {"cell": {"a": 5.955, "b": 10.318, "c": 6.939, "beta": 106.58}, "sites": [["Zn", "4g", 0, 0.1672, 0], ["P", "4i", 0.4449, 0, 0.8358], ["S", "4i", 0.2506, 0, 0.2396], ["S", "8j", 0.2449, 0.3353, 0.2397]], "relaxed_in": "SCAN", "starting_structure": "a calculated one from the Materials Project", "before_relaxation": {"space_group": "C2/m", "cell": {"a": 6.011, "b": 10.41, "c": 7.493, "beta": 105.37}, "sites": [["Zn", "4g", 0, 0.167, 0], ["P", "4i", 0.4493, 0, 0.847], ["S", "4i", 0.245, 0, 0.2236], ["S", "8j", 0.2384, 0.3355, 0.2238]]}}, "notes_on_the_results": {"notes": ["Relaxed Zn₂P₂S₆ (its formula unit is taken as ZnPS₃): space group C2/m, 10 atoms in the primitive cell, 20.43 Å³ per atom, 3.13 g/cm³", "Neighbours: Zn has 6 S (4 at 2.55 and 2 at 2.56 Å) [ZnS₆ octahedron, angles 85 to 96°]. P has 3 S (2 at 2.02 and 1 at 2.03 Å) and 1 P at 2.18 Å. S1 has 1 P at 2.03 Å and 2 Zn at 2.56 Å. S2 has 1 P at 2.02 Å and 2 Zn at 2.55 Å. The shortest Zn–Zn distance is 3.43 Å.", "The strongest bonds, judged by their lengths, form layers, and the shortest contact between those is P–S at 3.97 Å.", "Formation energy: −0.511 eV per atom, from hcp Zn (space group P6_3/mmc), black P (space group Cmce; measured enthalpies usually start from red P or else from white P, which lies higher) and orthorhombic S₈ (space group Fddd).", "Magnetism: no moments survive from a start with parallel spins.", "Band gap (SCAN): 2.51 eV, indirect, from a point near k = (0.33, 1, −0.4) to Γ. The least direct gap is 2.89 eV, at a point near k = (0.26, 1, −0.3). Here k is in the reciprocal axes of the conventional cell."]}, "run_times": {"this_calculation": ["VASP, SCAN single point (10 atoms, 3×3×3 k-mesh, spin-polarised, light settings): 3.6 min on 4 vCPUs (AMD EPYC).", "The learned potential PET-OMat, finite-difference Hessian to precondition DFT's relaxation, 2 runs (10 atoms): 8 to 9 s each on 4 vCPUs (AMD EPYC).", "VASP, SCAN relaxation, 2 runs (10 atoms): 3.5 min (3×3×3 k-mesh, 4 steps) and 4.1 min (100 k-points, 3 steps) on 16 vCPUs (Intel Xeon).", "VASP, SCAN single point with band energies (10 atoms, 48 k-points, bands at 198 k-points): 5.7 min on 16 vCPUs (Intel Xeon).", "Together these used 3.8 vCPU-hours."]}}